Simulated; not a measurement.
{"formula": "BaIn2Sn2", "space_group": "I4/mmm", "property": "Mössbauer parameters", "of": {"nucleus": "119Sn"}, "method": {"name": "r²SCAN", "program": "dft", "known_error": "In our tests its isomer shifts missed 27 measured ones by 0.12 mm/s on average, and its splittings were typically a quarter off, and too large for tin(II)."}, "notes": ["The parameters are for atoms at rest. Velocities are for the γ ray of 23.87 keV. The splitting has the sign of eQVzz, for the excited level's tabulated quadrupole moment Q of −132 mb (Stone, IAEA, INDC(NDS)-0833, 2021).", "The isomer shift is against CaSnO₃ or SnO₂, from the density at the nucleus by a straight line that is fitted to the measured shifts of 27 sites. How well it ranks similar crystals hasn't been tested.", "Spin–orbit coupling is left out, which can move the gradients at and beside In and Sn. In our tests it moved some heavy elements' by next to nothing, and Bi's in Bi₂Se₃ by over half.", "The remaining notes are on the crystal's structure and ground state.", "r²SCAN puts grey tin, the reference for Sn, about 0.1 eV per atom too far below white tin, the metal (against the real difference in Mehl et al., arXiv:2010.07168). So a metal's formation energy can be about 0.1 eV too high for each Sn atom, as our fit to measured intermetallics also finds, with a wide scatter. That changes its energy above the hull only where elemental Sn is a competing phase."], "structure": {"cell": {"a": 5.316, "c": 11.125}, "sites": [["Ba", "2a", 0, 0, 0], ["In", "4e", 0, 0, 0.3735], ["Sn", "4d", 0, 0.5, 0.25]], "relaxed_in": "r²SCAN", "starting_structure": "a calculated one from the Open Quantum Materials Database"}, "values": {"sites": {"Sn": {"isomer_shift_mm_per_s": 2.44, "quadrupole_splitting_mm_per_s": 1.27, "Vzz_1e21_V_per_m2": -15.3, "asymmetry": 0, "Vzz_axis": "along c"}}}, "ground_state": {"method": "r²SCAN", "program": "dft", "energy_above_hull_meV_per_atom": 16, "magnetic_order": "none"}, "notes_on_the_results": {"notes": ["By Löwdin's projections, Sn's valence shell holds 1.44 s and 2.60 p electrons, of which the p orbital along the axis of Vzz holds 1.01 electrons, and the two across it 0.79 each on average. These counts move charge from anions to cations, so they compare only between sites with like neighbours, and to about 0.03 electron. In our tests such counts followed large changes of a gradient, but not always those of about 10%. In a few test crystals an s electron was worth about +3.6 mm/s of shift, and a p electron −0.4."]}, "run_times": {"this_property": ["r²SCAN single point with electric field gradients (5 atoms, 3,200 k-points): 9 s on 16 vCPUs (AMD EPYC).", "r²SCAN single point with electric field gradients (5 atoms, 1,152 k-points): 14 s on 4 vCPUs (AMD EPYC).", "r²SCAN single point (5 atoms, 600 k-points): 12 s on 4 vCPUs (AMD EPYC).", "Together these used 4.1 vCPU-minutes."]}}